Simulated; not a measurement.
{"formula": "Li2CeYTe4", "space_group": "P2/m", "property": "refractive index and optical absorption", "method": {"name": "r²SCAN+rVV10 by independent particles, moved to HSE06's gap, without excitons, local fields, phonons or spin–orbit coupling", "program": "dft", "known_error": "We have no test on magnets, and in our tests on 54 other crystals with direct gaps over 1.2 eV, it missed the refractive index measured below the gap by 3% on average."}, "notes": ["Spin–orbit coupling, which is left out, splits a partly filled f shell, and may change the gap and this spectrum markedly.", "The onsets share the error of HSE06's gap. We have no test on such magnets, and in our tests on 44 magnetic insulators of 3d metals HSE06 missed the measured gap by 0.7 eV on average.", "The remaining notes are on the crystal's structure and ground state.", "r²SCAN leaves the 4f electron of trivalent Ce at the Fermi level, which can make an insulator a metal. A partly filled 4f shell has several states in r²SCAN, and a calculation can end in one that is up to 0.1 eV per atom above the lowest.", "Beside the open 4f shell of trivalent Ce, Eu or Yb, the gap in r²SCAN+rVV10 usually opens at the 4f levels, and was 4 to 8 times too narrow in our tests on five oxides.", "r²SCAN+rVV10 can choose the wrong magnetic order, or give one to a crystal that really has none."], "caution": "Some of these results are doubtful; see the notes after them.", "values": {"refractive_index_at_long_wavelengths": 2.63, "electronic_permittivity": 6.91, "refractive_index_at_589_nm": 2.87, "refractive_index_at_589_nm_by_polarisation": {"perpendicular to the bc plane": 2.78, "along b": 2.92, "along c": 2.92}, "birefringence_at_long_wavelengths": 0.096, "birefringence_at_589_nm": 0.144, "abbe_number": null, "onset_of_direct_absorption_at_1_per_μm_eV": 2.74, "onset_above_band_gap_eV": 1.14, "onset_of_direct_absorption_at_10_per_μm_eV": 3.26, "direct_absorption_at_589_nm_per_μm": 0.35, "efficiency_of_an_ideal_solar_cell_0.5_μm_thick_by_direct_absorption_percent": 11.6}, "structure": {"cell": {"a": 7.475, "b": 4.407, "c": 7.642, "beta": 109.84}, "sites": [["Li", "1a", 0, 0, 0], ["Li", "1f", 0, 0.5, 0.5], ["Ce", "1e", 0.5, 0.5, 0], ["Y", "1g", 0.5, 0, 0.5], ["Te", "2m", 0.2391, 0, 0.7381], ["Te", "2n", 0.2435, 0.5, 0.2559]], "relaxed_in": "r²SCAN+rVV10", "starting_structure": "a calculated one from the Alexandria database"}, "ground_state": {"method": "r²SCAN+rVV10", "program": "dft", "energy_above_hull_meV_per_atom": 11, "magnetic_order": "antiferromagnetic", "kind_of_order_is_decided_in_this_method": false}, "notes_on_the_results": {"notes": ["Every transition is moved up by 0.86 eV, which makes the least direct gap 1.61 eV, as in HSE06. That is also its band gap, to within 0.02 eV.", "The transition across r²SCAN+rVV10's least direct gap is weak: its Kane energy 2|p|²/m is 0.01 eV, as a mean over polarisations. The first transition at that point whose mean Kane energy is 1 eV or more lies 1.74 eV higher.", "Direct absorption that is under 1 per μm, but can still matter in a thick piece, begins at the least direct gap of 1.61 eV.", "Some polarisation reaches 1 per μm at 2.69 eV, and at 2.79 eV all of them do, a spread of 0.10 eV. The first polarisation lies at 12° from c and the last at 8° from a, 67° apart.", "Up to 9 eV, the mean ε₂, smoothed by 0.1 eV, has peaks of 13 at 3.7 eV and 12 at 6.0 eV.", "Light of 589 nm lies above the direct gap, so the index there is the real part of a complex one, which we haven't tested and which can change fast with the wavelength. The mean index rises by 0.2271 from 656 to 486 nm, for an Abbe number of 8.3, which doesn't count, since the crystal absorbs at or near those wavelengths.", "Sunlight (AM1.5G) offers 25.4 mA/cm² above the band gap of 1.60 eV, of which a film 500 nm thick on a mirror, with no reflection at its front, absorbs 9.9. With only the radiative loss of a perfect absorber with that gap, a film's efficiency would be 11.6%. That is as uncertain as the absorption near the edge.", "The shift exceeds the gap that it corrects, so the strength of the absorption near the edge is uncertain. Where that absorption is strong, the index is uncertain too, even at long wavelengths. In a magnet one shift for all transitions is crude, and those within an ion's own shell, which colour many such crystals, are missing. If p, d or f levels of Te form a band edge, spin–orbit coupling mixes them, which can brighten a weak or forbidden transition, though not one that parity forbids, and can shrink the spread between polarisations. r²SCAN+rVV10 misplaces the f levels of Ce, so the transitions from or to them are unreliable.", "The remaining notes are on the crystal's structure and ground state.", "The magnetic order is undecided, since the lowest states are too close to rank with confidence.", "The gap depends on the order: in r²SCAN+rVV10 and on the same k-points, another state, with a net moment of 1.0 μB per formula unit, has a gap that is 0.07 eV narrower."]}, "run_times": {"this_property": ["HSE06 single point with band energies (16 atoms, 20 k-points, bands at 7 k-points, spin-polarised): 14 min on 16 vCPUs (Intel Xeon).", "r²SCAN+rVV10 single point with independent-particle optics, 2 runs (16 atoms, 90 k-points, spin-polarised): 1.7 min (1 k-point for the optics, 60 empty bands) and 25 min (118 empty bands, k·p interpolation between the k-points) on 16 vCPUs (Intel Xeon).", "Together these used 11 vCPU-hours."]}}